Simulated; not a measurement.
{"step": "SiH(CH3)3* → Si(CH3)3* + H*", "face": "Ir(111)", "about": "Part of a network of reactions for the thermal atomic layer deposition of Ir on itself. In rev-vdW-DF2's tests of this slab with Cl, CO and an adatom, a finer k-mesh than the energies' moved an energy of adsorption by up to 0.02 eV (1.0%), a wider cell (where the site was the same) by 0.05 eV (2.3%), and more held layers by 0.06 eV (2.9%), where the percentages are of those energies' mean size.", "method": "Plane-wave PAW DFT in our DFT code. rev-vdW-DF2 made the structures and vibrations, from starts that learned potentials proposed, and r²SCAN+rVV10, optB88-vdW and RPBE are single points on those structures. optB88-vdW is close kin to rev-vdW-DF2, so their agreement shows little, and RPBE has no dispersion, so it binds large fragments too weakly. A star marks what is adsorbed. Each fragment is alone in its cell on a clean face, where a film that grows is crowded and rough. Energies are electronic, with no zero-point energy unless they say so. The slab is Ir96, with its lowest 64 atoms held, in a cell of 1.03 nm² by 30 Å, with a dipole correction. Its k-mesh is 2×2 shifted for structures and 3×3 shifted for energies, which are extrapolated from a Gaussian smearing of 0.2 eV. Each energy had a search for lower electronic states. rev-vdW-DF2's also tested for a magnet, and the other methods have spin only where it found one. Wavenumbers are with the slab held still, so by the reduced mass the stretch of a bond to one of its atoms is too low, by up to about half where that atom is much the lighter. Reactants and products are each at their lowest found, and apart, from runs that aren't among those timed here. For a metal complex that any cycle doses, a whole silane, H2, O2, O3 and N2O, that is only among the forms in which it lands from the gas. Free molecules and solids were relaxed in rev-vdW-DF2 too, in cells and meshes of their own, and each method has one cutoff for them and the slab. Atoms count as bonded within 1.22 times the sum of their covalent radii plus 0.1 Å, and hollows of different stacking aren't told apart.", "search": "The learned potential PET-MAD began 36 scans and 80 guesses with the bonds half made, and refined the lowest, which it also tried at 24 other places. Another learned potential climbed from 32 copies of the lowest tops. DFT tried 4 of the lowest paths, and a lower one may exist. Moves between sites and conformers are taken to be faster than the step. One calculator jumped between all these structures, which is the likely cause of any warning on its trajectory's energy.", "known_errors": ["Against 15 barriers of small molecules on Ru, Rh, Ir and NiAl, derived from measurements (three are those of functionals that match molecular beams, one of them RPBE), the mean absolute error was 0.41 eV (46% of the mean size) in rev-vdW-DF2, 0.50 (55%) in r²SCAN+rVV10, 0.35 (39%) in optB88-vdW and 0.16 (18%) in RPBE. On average rev-vdW-DF2 put the 7 from the gas 0.56 eV (77%) too low, the 5 splittings on the surface 0.29 eV (31%) too low and the 3 recombinations 0.28 eV (22%) too high. In rev-vdW-DF2, 29 differences between them of over 0.2 eV (0.87 on average) were 58% off, and 86% had the right sign. So rev-vdW-DF2 missed our pass mark (0.2 eV and 25%, with differences under 50% off and 85% right in sign). RPBE met it. Trends between faces are barely tested. No measured case had a halogen, a precursor or a large ligand, or was on Mo or a silicide.", "A random 162 steps were searched again on PET-MAD alone, about three times as hard and from another seed. In rev-vdW-DF2 its top was over 0.1 eV lower (about 14% of a typical barrier) in 24, and that much higher in 11. Only 10 of the lower ones were converged saddles that lead to the products, and those were at most 0.5 eV lower.", "As a test of the program alone, VASP made r²SCAN+rVV10 single points on the same structures for 1099 steps of smaller fragments without spin. Its barriers differed from our DFT code's by a mean 0.004 eV (0.6% of their mean size), and by at most 0.03."], "outcome": "On the lowest proposed path DFT couldn't converge this step's saddle, so the barrier is only an estimate, which may be too high or too low. The top is no stationary point: DFT relaxed it with its reacting coordinates held where PET-MAD's path was highest, and with springs on any other bond within the adsorbate that was about to part. Its distances from the slab were held too, as a first relaxation slid away from that point or was otherwise unsound. ", "reaction_energy_eV": {"rev-vdW-DF2": -1.47, "r²SCAN+rVV10": -1.7, "optB88-vdW": -1.39, "RPBE": -1.08, "range": "0.62 eV, 44% of their mean size (0.31 eV without RPBE)", "signs": "agree"}, "in_rev-vdW-DF2": {"apart": {"SiH(CH3)3*": "no bond to the slab", "Si(CH3)3*": "Si to 1 Ir", "H*": "H to 1 Ir"}, "at_the_top": {"bonds_to_the_slab_Å": "none, and the nearest contact is 2.33 Å", "own_bonds_Å": {"C1–Si5": 1.89, "Si5–H6": 1.5, "Si5–C7": 1.88, "Si5–C11": 1.88}, "bader_charge_e": 0.01, "bader_charges_e": {"C1": -0.72, "Si5": 2.75, "C7": -0.71, "C11": -0.7}, "work_function_eV": {"clean": 5.75, "with_it": 5.28}, "largest_move_of_a_slab_atom_Å": 0.01, "wavenumbers_cm-1": "42i 16i 23 28 38 66 99 131 162 205 220 236 587 604 609 657 688 694 806 810 831 868 871 1199 1216 1241 1341 1368 1381 1392 1412 1413 2133 2765 2847 2945 2961 2962 3006 3013 3014 3021", "structure_Å": "C1 0.00 0.00 3.38; H2 -1.07 0.23 3.25; H3 0.39 -0.35 2.41; H4 0.08 -0.85 4.08; Si5 0.99 1.48 4.01; H6 2.41 1.33 3.54; C7 0.33 3.12 3.36; H8 0.56 3.23 2.28; H9 -0.77 3.20 3.47; H10 0.79 3.97 3.88; C11 0.95 1.50 5.88; H12 1.52 2.35 6.28; H13 1.38 0.58 6.30; H14 -0.08 1.59 6.25"}}, "notes": ["SiH(CH3)3* is taken as it lands from the gas, with no full bond from its Si to the slab. A form with one may be much lower, and may be the one in which it lands on another face.", "In RPBE the reactant lies above the free molecule at this structure, so that method's rates here mean little."], "doubts": ["Some of these results are doubtful; see the notes after them."], "notes_on_the_results": {"doubts": ["On PET-MAD the molecule broke as it landed in 38 of 112 tries, so it probably also has a faster way to split than this one."]}, "run_times": ["a search for a fragment's poses with the learned potential PET-MAD (110 atoms): 873 s on 16 vCPUs (AMD EPYC).", "a search for a step's saddles with the learned potential PET-MAD (110 atoms): 4,601 s on 16 vCPUs (AMD EPYC).", "rev-vdW-DF2 search for a saddle and its ends in our DFT code, with the learned potential PET-MAD choosing the steps (110 atoms): 4,686 s on 16 vCPUs (Intel Xeon).", "rev-vdW-DF2 relaxation of a slab in our DFT code (96 atoms): 58 s on 16 vCPUs (AMD EPYC).", "rev-vdW-DF2 single point on a slab in our DFT code, with a search for lower electronic states, 3 runs (96 to 110 atoms): 37 to 986 s each on 16 vCPUs (AMD EPYC).", "r²SCAN+rVV10 single point on a slab in our DFT code, with a search for lower electronic states, 2 runs (96 to 110 atoms): 276 to 390 s each on 16 vCPUs (AMD EPYC, Intel Xeon).", "optB88-vdW single point on a slab in our DFT code, with a search for lower electronic states, 2 runs (96 to 110 atoms): 70 to 92 s each on 16 vCPUs (AMD EPYC).", "RPBE single point on a slab in our DFT code, with a search for lower electronic states, 2 runs (96 to 110 atoms): 52 to 100 s each on 16 vCPUs (AMD EPYC).", "searches for saddles and their ends with a learned potential, and not DFT (110 atoms): 22 s on one shared H100.", "rev-vdW-DF2 relaxation of a held top in our DFT code, with the learned potential PET-MAD choosing the steps (110 atoms): 239 s on 16 vCPUs (Intel Xeon).", "rev-vdW-DF2 force constants of an adsorbate by finite differences in our DFT code, 3 runs (110 atoms): 787 to 1,784 s each on 16 vCPUs (AMD EPYC, Intel Xeon)."]}